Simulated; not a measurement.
{"formula": "Zn12Bi", "space_group": "I4/mmm", "property": "electric field gradients and quadrupole couplings", "method": {"name": "r²SCAN", "program": "dft", "known_error": "In our tests on 74 crystals, 83 quadrupole couplings of various elements lay typically 10% from the measured ones, and within 25% four times in five, though small ones can be far off."}, "notes": ["The gradients are for atoms at rest. Vzz is the tensor's principal value of largest size. A coupling is the size of eQVzz/h, for the isotope's tabulated quadrupole moment Q (Stone, IAEA, INDC(NDS)-0833, 2021, and for Bi arXiv:2503.19488). A site's number counts its element's sites in the structure's order. The gradients are calculated with harder PAW data than usual, which can change the gradients at elements other than Bi by about a tenth.", "Spin–orbit coupling is left out, which can move the gradients at and beside Bi. In our tests it moved some heavy elements' by next to nothing, and Bi's in Bi₂Se₃ by over half."], "caution": "Some of these results are doubtful; see the notes after them.", "structure": {"cell": {"a": 8.927, "c": 5.167}, "sites": [["Zn", "8f", 0.25, 0.25, 0.25], ["Zn", "8i", 0.3551, 0, 0], ["Zn", "8j", 0.2695, 0.5, 0], ["Bi", "2a", 0, 0, 0]], "relaxed_in": "r²SCAN", "starting_structure": "a calculated one from the Alexandria database"}, "values": {"sites": {"Zn1": {"Vzz_1e21_V_per_m2": 2.99, "asymmetry": 0.44, "isotope": "67Zn", "quadrupole_coupling_size_MHz": 8.83, "highest_NQR_line_MHz": 2.56}, "Zn2": {"Vzz_1e21_V_per_m2": 1.96, "asymmetry": 0.42, "isotope": "67Zn", "quadrupole_coupling_size_MHz": 5.78, "highest_NQR_line_MHz": 1.68}, "Zn3": {"Vzz_1e21_V_per_m2": -2.45, "asymmetry": 0.97, "isotope": "67Zn", "quadrupole_coupling_size_MHz": 7.23, "highest_NQR_line_MHz": 1.92}, "Bi": {"Vzz_1e21_V_per_m2": -6.64, "asymmetry": 0.0, "Vzz_axis": "along c", "isotope": "209Bi", "quadrupole_coupling_size_MHz": 67.7, "highest_NQR_line_MHz": 11.3}}}, "ground_state": {"method": "r²SCAN", "program": "dft", "energy_above_hull_meV_per_atom": 95, "magnetic_order": "none"}, "notes_on_the_results": {"notes": ["By Löwdin's projections, Bi's p orbital along the axis of Vzz holds 1.30 electrons, and the two across it 1.28 each on average. These counts move charge from anions to cations, so they compare only between sites with like neighbours, and to about 0.03 electron. In our tests an imbalance of under 0.2 electron followed the gradient poorly.", "At Zn1, Zn2 and Zn3, a coarser mesh of k-points may change the gradient by up to a quarter, or by 0.04 × 10²¹ V/m² where it is small.", "Where the asymmetry is near 1, Vzz's sign and axis say little."]}, "run_times": {"this_property": ["r²SCAN single point with electric field gradients (13 atoms, 1,029 k-points, 800 eV cutoff): 42 s on 16 vCPUs (AMD EPYC).", "r²SCAN single point with electric field gradients (13 atoms, 500 k-points, 800 eV cutoff): 2.6 min on 4 vCPUs (Intel Xeon).", "r²SCAN single point (13 atoms, 500 k-points): 37 s on 4 vCPUs (AMD EPYC).", "Together these used 24 vCPU-minutes."]}}